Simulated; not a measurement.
{"material": "amorphous Al₀.₈Si₀.₂O₀.₉₇N₀.₄₂ on Si", "family": "amorphous insulators on silicon, germanium and other cubic channels", "design": {"channel": "Si", "host": "Al", "guest": "Si", "share": 0.2, "nitrogen": 0.3}, "what": "one periodic stack of amorphous Al₀.₈Si₀.₂O₀.₉₇N₀.₄₂ and Si(001), with two interfaces", "formula": "Al48N30O67Si100", "method": "A stack is periodic, with two abrupt interfaces on Si(001), and has no native oxide, interlayer, hydrogen or fixed charge. The insulator has just enough extra anions to take the electrons of the faces' cut bonds. The insulator was melted and quenched between the faces by the learned potential PET-MAD, with every mass set to 25 u, under restraints that keep the channel whole, its back bonds free of anions, the anions apart and the film unpolarised. Then r²SCAN relaxed it for up to about eight steps at one k-point, with the channel's inner planes held, and lined up the two sides by the potentials at their atoms. The insulator's edges are medians over 6 cells of the glass alone, which PET-MAD quenched and r²SCAN relaxed. They are from PBE0 with 1/ε∞ of exact exchange, in one snapshot of PET-MAD's zero-point and 300 K vibrations. The channel's edges are HSE06's at r²SCAN's lattice, with the valence edge raised as spin–orbit coupling raises r²SCAN's. The code is our DFT code, but for the channel's lattice and spin–orbit shift and the glass's ε∞, which are VASP's.", "check_against_measurements": {"summary": "This method failed its check, against internal photoemission from one group on 12 channels and photoemission from seven groups on silicon. Between channels, a change in the insulator's conduction edge over the channel's valence edge was 0.68 eV off (root mean square), where 0.5 was allowed and predicting no change gives 0.70. A change of insulator was 0.69 eV off for electrons, against 0.64, and 0.87 for holes, against 0.92. Without silica, both were about twice as far off as predicting no change. Against internal photoemission, the conduction edges of insulators other than silica lay 0.5 eV too low on silicon, on average, and 0.5 eV too high on germanium. Barriers for holes were 0.7 eV too high on average, and Al₂O₃'s and HfO₂'s on silicon 0.9 to 2.3 eV too high. Nine of the alloy channels weren't compared, SiGe among them. The channel's gap, which the barrier for electrons subtracts, is unchecked, as are the density, the permittivity and the bonds.", "properties": {}}, "caveats": ["The potential feels no long-range field, and it sets where the ions near the interface end up, and so the interface's dipole. Melting eight pairs again in r²SCAN moved their mean barriers by up to 0.7 eV, and the standard errors leave that out.", "A stack has a gap if r²SCAN gives it over 0.3 eV at its one k-point. The others are averaged in, and the mean is unsound if they are the majority.", "By our own rule, a cell is partly crystallised if its cations' strongest Bragg peak is over half a perfect crystal's. Glassy ones have 0.15 to 0.4 of it, and some lie between.", "The hybrid's gaps of these glasses can miss those of real films by about 2 eV either way. Silica's is 9.9 eV against a measured 8.9 (Afanas'ev and Stesmans, 2000)."], "why_null": "On silicon, melts by this potential put the conduction edges of Al₂O₃, AlN and ZrO₂ 0.9 to 1.7 eV below those from internal photoemission, so such melts' barriers are left null where the cations are mostly Al or mostly Zr.", "against_photoemission": "This very pair wasn't compared. In the check's Al₂O₃ on Si, the insulator's conduction edge over the channel's valence edge is 1.37 eV below the median of 4 series of measurements (whose values span 0.6 eV), and the barrier for holes is 1.87 eV above the median of 6 series of measurements (whose values span 1.0 eV). Nitrogen moves the valence edge, and this design may miss by another amount.", "this_stack": {"electron_barrier_ev": null, "hole_barrier_ev": null, "r2scan_gap_at_one_k_point_ev": 0.458}, "mean_of_all_stacks": {"electron_barrier_ev": null, "hole_barrier_ev": null, "percent_with_a_gap": 70.0}, "partly_crystallised": false, "strongest_bragg_peak_of_the_cations": 0.234, "mean_atom_of_the_channel_faces": {"bonds_to_insulator_anions": 1.875, "bonds_to_insulator_cations": 0.062, "bonds_along_the_face": 0.125, "share_with_under_four_bonds": 0.0}, "largest_force_left_ev_angstrom": 0.4, "quench_ps": 13.8, "structure_from_learned_potential": {"lattice_angstrom": [[10.88, 0.0, 0.0], [0.0, 10.88, 0.0], [0.0, 0.0, 31.549]], "sites_fractional": [["Si", 0.9989, 0.988, 0.4325], ["Si", 0.2886, 0.2979, 0.4435], ["Si", 0.0364, 0.5292, 0.4339], ["Si", 0.2334, 0.7487, 0.4327], ["Si", 0.5423, 0.0015, 0.4296], ["Si", 0.7247, 0.2297, 0.4303], ["Si", 0.4921, 0.5093, 0.4306], ["Si", 0.7893, 0.7838, 0.4279], ["Si", 0.1429, 0.3834, 0.3913], ["Si", 0.3825, 0.1294, 0.3967], ["Si", 0.1287, 0.8808, 0.3861], ["Si", 0.3761, 0.6396, 0.3877], ["Si", 0.6235, 0.3806, 0.3886], ["Si", 0.8835, 0.132, 0.3904], ["Si", 0.6488, 0.8827, 0.3809], ["Si", 0.8875, 0.627, 0.3891], ["Si", 0.0097, 0.2581, 0.3478], ["Si", 0.2577, 0.0099, 0.3474], ["Si", 0.0044, 0.7531, 0.3442], ["Si", 0.2566, 0.5068, 0.3449], ["Si", 0.4981, 0.2508, 0.3469], ["Si", 0.7658, 0.0146, 0.3419], ["Si", 0.5073, 0.7566, 0.3446], ["Si", 0.7544, 0.5032, 0.3466], ["Si", 0.125, 0.125, 0.3017], ["Si", 0.375, 0.375, 0.3017], ["Si", 0.125, 0.625, 0.3017], ["Si", 0.375, 0.875, 0.3017], ["Si", 0.625, 0.125, 0.3017], ["Si", 0.875, 0.375, 0.3017], ["Si", 0.625, 0.625, 0.3017], ["Si", 0.875, 0.875, 0.3017], ["Si", 0.0, 0.0, 0.2586], ["Si", 0.25, 0.25, 0.2586], ["Si", 0.0, 0.5, 0.2586], ["Si", 0.25, 0.75, 0.2586], ["Si", 0.5, 0.0, 0.2586], ["Si", 0.75, 0.25, 0.2586], ["Si", 0.5, 0.5, 0.2586], ["Si", 0.75, 0.75, 0.2586], ["Si", 0.125, 0.375, 0.2155], ["Si", 0.375, 0.125, 0.2155], ["Si", 0.125, 0.875, 0.2155], ["Si", 0.375, 0.625, 0.2155], ["Si", 0.625, 0.375, 0.2155], ["Si", 0.875, 0.125, 0.2155], ["Si", 0.625, 0.875, 0.2155], ["Si", 0.875, 0.625, 0.2155], ["Si", 0.0, 0.25, 0.1724], ["Si", 0.25, 0.0, 0.1724], ["Si", 0.0, 0.75, 0.1724], ["Si", 0.25, 0.5, 0.1724], ["Si", 0.5, 0.25, 0.1724], ["Si", 0.75, 0.0, 0.1724], ["Si", 0.5, 0.75, 0.1724], ["Si", 0.75, 0.5, 0.1724], ["Si", 0.125, 0.125, 0.1293], ["Si", 0.375, 0.375, 0.1293], ["Si", 0.125, 0.625, 0.1293], ["Si", 0.375, 0.875, 0.1293], ["Si", 0.625, 0.125, 0.1293], ["Si", 0.875, 0.375, 0.1293], ["Si", 0.625, 0.625, 0.1293], ["Si", 0.875, 0.875, 0.1293], ["Si", 0.9945, 0.005, 0.0864], ["Si", 0.2448, 0.254, 0.0846], ["Si", 0.9985, 0.5023, 0.084], ["Si", 0.2459, 0.7458, 0.0844], ["Si", 0.497, 0.9986, 0.0892], ["Si", 0.7469, 0.2584, 0.0867], ["Si", 0.4945, 0.5047, 0.0833], ["Si", 0.7508, 0.7466, 0.0825], ["Si", 0.1251, 0.3837, 0.0388], ["Si", 0.3794, 0.1257, 0.0463], ["Si", 0.116, 0.8765, 0.0448], ["Si", 0.3579, 0.616, 0.0367], ["Si", 0.6288, 0.3858, 0.0413], ["Si", 0.8645, 0.1273, 0.0435], ["Si", 0.6067, 0.8695, 0.0441], ["Si", 0.8823, 0.6247, 0.0359], ["Si", 0.9662, 0.2757, 0.0003], ["Si", 0.2647, 0.9835, 0.0064], ["Si", 0.9906, 0.7776, 0.9909], ["Si", 0.2637, 0.4657, 0.9772], ["Si", 0.541, 0.215, 0.0071], ["Si", 0.683, 0.0459, 0.0113], ["Si", 0.4536, 0.7754, 0.9958], ["Si", 0.766, 0.49, 0.9897], ["N", 0.9988, 0.4627, 0.4792], ["Al", 0.3875, 0.8998, 0.5022], ["N", 0.0882, 0.5992, 0.8447], ["O", 0.9165, 0.7446, 0.8827], ["Al", 0.1901, 0.2005, 0.9494], ["N", 0.7902, 0.1557, 0.8205], ["N", 0.8185, 0.456, 0.8597], ["O", 0.1878, 0.0064, 0.7141], ["O", 0.3444, 0.0579, 0.5115], ["Al", 0.508, 0.2049, 0.7073], ["N", 0.8155, 0.8409, 0.6573], ["O", 0.51, 0.7129, 0.9519], ["O", 0.404, 0.4781, 0.9514], ["O", 0.1645, 0.5119, 0.9418], ["Al", 0.1271, 0.8509, 0.6805], ["N", 0.5297, 0.2295, 0.9541], ["O", 0.7967, 0.2022, 0.9138], ["Al", 0.1889, 0.1041, 0.8667], ["O", 0.5435, 0.2873, 0.5325], ["O", 0.6389, 0.6874, 0.5993], ["O", 0.6323, 0.4251, 0.5989], ["O", 0.4255, 0.9073, 0.7507], ["Si", 0.8391, 0.8778, 0.7124], ["Al", 0.0777, 0.3264, 0.6613], ["N", 0.7165, 0.5414, 0.9429], ["O", 0.6873, 0.9111, 0.8153], ["O", 0.0639, 0.6956, 0.6772], ["O", 0.4638, 0.5082, 0.8064], ["N", 0.4278, 0.1485, 0.5959], ["Al", 0.9157, 0.5972, 0.8526], ["Al", 0.6139, 0.7527, 0.474], ["N", 0.8948, 0.5975, 0.6063], ["Si", 0.6559, 0.3808, 0.7487], ["O", 0.5147, 0.4157, 0.7348], ["O", 0.7886, 0.7598, 0.7357], ["O", 0.5511, 0.1096, 0.7933], ["Al", 0.7899, 0.9842, 0.6192], ["Al", 0.0921, 0.9592, 0.7606], ["Al", 0.5603, 0.0679, 0.6257], ["N", 0.2612, 0.0678, 0.8123], ["O", 0.7548, 0.4533, 0.5376], ["N", 0.432, 0.818, 0.5538], ["N", 0.1452, 0.477, 0.5616], ["Si", 0.9328, 0.1478, 0.9124], ["N", 0.4305, 0.8802, 0.8324], ["Al", 0.4205, 0.9093, 0.695], ["O", 0.9174, 0.035, 0.588], ["Al", 0.8709, 0.3823, 0.5017], ["O", 0.9142, 0.1919, 0.7008], ["Al", 0.3844, 0.6692, 0.6656], ["Al", 0.8176, 0.3375, 0.8195], ["O", 0.0793, 0.0434, 0.4711], ["O", 0.587, 0.0848, 0.8754], ["Si", 0.2415, 0.5035, 0.6021], ["Al", 0.99, 0.2225, 0.7488], ["Al", 0.1347, 0.5563, 0.6979], ["O", 0.2809, 0.3125, 0.9724], ["Al", 0.0761, 0.9634, 0.5843], ["N", 0.1778, 0.9297, 0.8848], ["O", 0.9776, 0.3126, 0.6159], ["Si", 0.3524, 0.2453, 0.6286], ["O", 0.7623, 0.2281, 0.5665], ["O", 0.4654, 0.2921, 0.662], ["Si", 0.7687, 0.1429, 0.697], ["Al", 0.4193, 0.0163, 0.7929], ["O", 0.1879, 0.8483, 0.5656], ["Al", 0.6497, 0.6862, 0.9222], ["Al", 0.8005, 0.8178, 0.8457], ["N", 0.1461, 0.4771, 0.6437], ["Si", 0.666, 0.3338, 0.5564], ["Si", 0.9267, 0.0839, 0.8294], ["N", 0.668, 0.2414, 0.7217], ["N", 0.5291, 0.3419, 0.8731], ["O", 0.6664, 0.766, 0.5262], ["Al", 0.7847, 0.91, 0.9373], ["Si", 0.3041, 0.7661, 0.5767], ["O", 0.2913, 0.6975, 0.9068], ["N", 0.6821, 0.0158, 0.9598], ["O", 0.7728, 0.2958, 0.4721], ["O", 0.1858, 0.0571, 0.971], ["O", 0.1366, 0.6391, 0.4441], ["Al", 0.6518, 0.7921, 0.6444], ["N", 0.7639, 0.4962, 0.7476], ["Si", 0.4178, 0.4157, 0.8407], ["Al", 0.2659, 0.2186, 0.7834], ["O", 0.514, 0.7941, 0.6727], ["N", 0.1519, 0.2398, 0.7424], ["Al", 0.4237, 0.6013, 0.9133], ["Al", 0.6716, 0.4653, 0.8887], ["O", 0.3286, 0.3163, 0.8184], ["Al", 0.1105, 0.3833, 0.5159], ["Al", 0.6449, 0.1413, 0.9254], ["Al", 0.1894, 0.5693, 0.8888], ["O", 0.0788, 0.7959, 0.9472], ["O", 0.9246, 0.995, 0.922], ["O", 0.3959, 0.4049, 0.4496], ["O", 0.0146, 0.4214, 0.7026], ["Al", 0.7178, 0.6502, 0.7667], ["O", 0.3062, 0.579, 0.7082], ["O", 0.9949, 0.8906, 0.7203], ["N", 0.2324, 0.2712, 0.4945], ["N", 0.6914, 0.832, 0.8947], ["O", 0.0661, 0.5853, 0.7535], ["O", 0.9982, 0.0803, 0.7821], ["O", 0.3137, 0.6717, 0.7833], ["Al", 0.9339, 0.4781, 0.7466], ["O", 0.8541, 0.8194, 0.9761], ["O", 0.367, 0.1687, 0.7361], ["N", 0.3106, 0.6456, 0.6088], ["O", 0.2703, 0.2045, 0.9013], ["O", 0.8934, 0.8859, 0.4455], ["O", 0.1247, 0.0962, 0.5592], ["N", 0.5186, 0.8951, 0.4675], ["O", 0.2902, 0.8221, 0.6767], ["N", 0.3393, 0.8715, 0.9772], ["Al", 0.2369, 0.8346, 0.9312], ["Al", 0.0136, 0.8737, 0.8926], ["O", 0.3576, 0.3931, 0.6064], ["Al", 0.1805, 0.111, 0.5076], ["N", 0.7674, 0.0093, 0.7291], ["O", 0.6585, 0.3363, 0.8001], ["O", 0.1485, 0.8385, 0.7942], ["Al", 0.9466, 0.7315, 0.6388], ["O", 0.8658, 0.3752, 0.985], ["O", 0.4797, 0.0533, 0.6775], ["O", 0.8054, 0.68, 0.8154], ["Al", 0.4418, 0.7722, 0.7859], ["Al", 0.1512, 0.6604, 0.7947], ["Si", 0.2299, 0.1541, 0.7078], ["N", 0.6305, 0.9211, 0.6009], ["N", 0.0196, 0.1536, 0.8668], ["O", 0.3325, 0.4893, 0.8765], ["O", 0.6299, 0.1197, 0.4446], ["O", 0.9379, 0.3436, 0.7812], ["O", 0.5539, 0.6026, 0.4644], ["N", 0.2227, 0.2137, 0.658], ["Al", 0.2552, 0.8984, 0.8344], ["Al", 0.0155, 0.477, 0.6016], ["O", 0.5071, 0.5655, 0.6608], ["O", 0.5513, 0.6763, 0.7612], ["O", 0.2733, 0.8161, 0.4758], ["Al", 0.4281, 0.5499, 0.7534], ["Al", 0.7432, 0.5611, 0.5847], ["Al", 0.9234, 0.2027, 0.5764], ["Al", 0.5072, 0.4325, 0.6353], ["Al", 0.7056, 0.0448, 0.7821], ["Al", 0.605, 0.2116, 0.8364], ["O", 0.0509, 0.8778, 0.6314], ["O", 0.9756, 0.2894, 0.5319], ["O", 0.5635, 0.5974, 0.8845], ["O", 0.9235, 0.9362, 0.842], ["Al", 0.5813, 0.9243, 0.86], ["N", 0.7168, 0.1099, 0.6475], ["Si", 0.5865, 0.8046, 0.5664], ["Al", 0.4197, 0.1841, 0.539], ["Al", 0.4204, 0.3167, 0.9239], ["O", 0.0203, 0.22, 0.9506]]}, "structure_after_r2scan": {"lattice_angstrom": [[10.88, 0.0, 0.0], [0.0, 10.88, 0.0], [0.0, 0.0, 31.549]], "sites_fractional": [["Si", 0.9964, 0.9856, 0.4335], ["Si", 0.282, 0.2969, 0.4428], ["Si", 0.032, 0.5298, 0.4342], ["Si", 0.232, 0.7475, 0.4328], ["Si", 0.5413, 0.9987, 0.431], ["Si", 0.7236, 0.2278, 0.4309], ["Si", 0.4876, 0.5082, 0.4318], ["Si", 0.7853, 0.7822, 0.4302], ["Si", 0.138, 0.3826, 0.3902], ["Si", 0.3807, 0.1283, 0.3963], ["Si", 0.1272, 0.8811, 0.3862], ["Si", 0.3749, 0.6391, 0.3874], ["Si", 0.6222, 0.3809, 0.3895], ["Si", 0.8827, 0.1307, 0.3905], ["Si", 0.6466, 0.8791, 0.3811], ["Si", 0.8826, 0.63, 0.3889], ["Si", 0.0075, 0.2563, 0.3474], ["Si", 0.257, 0.009, 0.3474], ["Si", 0.0038, 0.752, 0.3447], ["Si", 0.2551, 0.5061, 0.3452], ["Si", 0.4982, 0.2508, 0.3475], ["Si", 0.7634, 0.0122, 0.3429], ["Si", 0.506, 0.7554, 0.3445], ["Si", 0.7529, 0.5023, 0.3468], ["Si", 0.125, 0.125, 0.3017], ["Si", 0.375, 0.375, 0.3017], ["Si", 0.125, 0.625, 0.3017], ["Si", 0.375, 0.875, 0.3017], ["Si", 0.625, 0.125, 0.3017], ["Si", 0.875, 0.375, 0.3017], ["Si", 0.625, 0.625, 0.3017], ["Si", 0.875, 0.875, 0.3017], ["Si", 0.0, 0.0, 0.2586], ["Si", 0.25, 0.25, 0.2586], ["Si", 0.0, 0.5, 0.2586], ["Si", 0.25, 0.75, 0.2586], ["Si", 0.5, 0.0, 0.2586], ["Si", 0.75, 0.25, 0.2586], ["Si", 0.5, 0.5, 0.2586], ["Si", 0.75, 0.75, 0.2586], ["Si", 0.125, 0.375, 0.2155], ["Si", 0.375, 0.125, 0.2155], ["Si", 0.125, 0.875, 0.2155], ["Si", 0.375, 0.625, 0.2155], ["Si", 0.625, 0.375, 0.2155], ["Si", 0.875, 0.125, 0.2155], ["Si", 0.625, 0.875, 0.2155], ["Si", 0.875, 0.625, 0.2155], ["Si", 0.0, 0.25, 0.1724], ["Si", 0.25, 0.0, 0.1724], ["Si", 0.0, 0.75, 0.1724], ["Si", 0.25, 0.5, 0.1724], ["Si", 0.5, 0.25, 0.1724], ["Si", 0.75, 0.0, 0.1724], ["Si", 0.5, 0.75, 0.1724], ["Si", 0.75, 0.5, 0.1724], ["Si", 0.125, 0.125, 0.1293], ["Si", 0.375, 0.375, 0.1293], ["Si", 0.125, 0.625, 0.1293], ["Si", 0.375, 0.875, 0.1293], ["Si", 0.625, 0.125, 0.1293], ["Si", 0.875, 0.375, 0.1293], ["Si", 0.625, 0.625, 0.1293], ["Si", 0.875, 0.875, 0.1293], ["Si", 0.9957, 0.0033, 0.0869], ["Si", 0.2541, 0.2414, 0.0877], ["Si", 0.0057, 0.499, 0.0825], ["Si", 0.2425, 0.747, 0.0846], ["Si", 0.5028, 0.9919, 0.0898], ["Si", 0.7459, 0.2578, 0.0872], ["Si", 0.4943, 0.5015, 0.0831], ["Si", 0.755, 0.7425, 0.0829], ["Si", 0.1172, 0.3397, 0.0422], ["Si", 0.3844, 0.1177, 0.0478], ["Si", 0.1153, 0.8779, 0.0443], ["Si", 0.3533, 0.613, 0.0373], ["Si", 0.6267, 0.3819, 0.0411], ["Si", 0.854, 0.115, 0.0456], ["Si", 0.6068, 0.859, 0.0444], ["Si", 0.8861, 0.6201, 0.0357], ["Si", 0.9489, 0.2587, 0.0029], ["Si", 0.2674, 0.9828, 0.0076], ["Si", 0.9913, 0.7726, 0.9928], ["Si", 0.2686, 0.4847, 0.9772], ["Si", 0.5396, 0.2099, 0.0084], ["Si", 0.677, 0.0372, 0.0129], ["Si", 0.4517, 0.7694, 0.9966], ["Si", 0.7665, 0.4853, 0.9922], ["N", 0.9946, 0.4652, 0.4797], ["Al", 0.384, 0.8961, 0.5039], ["N", 0.0908, 0.5965, 0.8454], ["O", 0.9184, 0.7379, 0.8853], ["Al", 0.1819, 0.2168, 0.9572], ["N", 0.7966, 0.1467, 0.8228], ["N", 0.8267, 0.4481, 0.8621], ["O", 0.1947, 0.9972, 0.7171], ["O", 0.3404, 0.056, 0.5146], ["Al", 0.5064, 0.2382, 0.7158], ["N", 0.8126, 0.829, 0.6593], ["O", 0.5079, 0.7001, 0.9533], ["O", 0.3976, 0.4559, 0.9501], ["O", 0.165, 0.5131, 0.9417], ["Al", 0.1248, 0.8339, 0.681], ["N", 0.5241, 0.2211, 0.9549], ["O", 0.7948, 0.1955, 0.9152], ["Al", 0.1948, 0.1044, 0.873], ["O", 0.5528, 0.2696, 0.5345], ["O", 0.6374, 0.676, 0.6004], ["O", 0.6352, 0.4116, 0.6008], ["O", 0.4234, 0.8993, 0.753], ["Si", 0.8395, 0.868, 0.7136], ["Al", 0.0839, 0.3164, 0.6624], ["N", 0.7188, 0.5351, 0.9447], ["O", 0.6908, 0.9028, 0.818], ["O", 0.0595, 0.6813, 0.6789], ["O", 0.4758, 0.4999, 0.8065], ["N", 0.4302, 0.1368, 0.599], ["Al", 0.9196, 0.5915, 0.8548], ["Al", 0.6107, 0.7503, 0.4759], ["N", 0.8942, 0.5833, 0.6083], ["Si", 0.6674, 0.3733, 0.7519], ["O", 0.518, 0.3983, 0.738], ["O", 0.797, 0.7508, 0.739], ["O", 0.5577, 0.1022, 0.7953], ["Al", 0.7863, 0.9749, 0.6213], ["Al", 0.092, 0.9494, 0.7606], ["Al", 0.5553, 0.054, 0.6314], ["N", 0.2734, 0.0697, 0.8195], ["O", 0.7546, 0.4437, 0.5394], ["N", 0.4311, 0.8099, 0.5547], ["N", 0.1476, 0.4717, 0.5622], ["Si", 0.9312, 0.1411, 0.9144], ["N", 0.4328, 0.8738, 0.8343], ["Al", 0.4141, 0.8966, 0.6969], ["O", 0.9154, 0.0213, 0.5902], ["Al", 0.8703, 0.3791, 0.5025], ["O", 0.9138, 0.1793, 0.7033], ["Al", 0.3859, 0.657, 0.6672], ["Al", 0.8266, 0.3279, 0.8227], ["O", 0.077, 0.0365, 0.4725], ["O", 0.5887, 0.0781, 0.8772], ["Si", 0.2436, 0.4945, 0.6029], ["Al", 0.9925, 0.2139, 0.75], ["Al", 0.1359, 0.5444, 0.699], ["O", 0.2214, 0.3418, 0.9941], ["Al", 0.0718, 0.9538, 0.5859], ["N", 0.1813, 0.9287, 0.8881], ["O", 0.9868, 0.299, 0.6168], ["Si", 0.3555, 0.2334, 0.6314], ["O", 0.7737, 0.2174, 0.5686], ["O", 0.4681, 0.2848, 0.664], ["Si", 0.7675, 0.1325, 0.6993], ["Al", 0.4238, 0.0121, 0.7943], ["O", 0.1901, 0.8458, 0.5673], ["Al", 0.6513, 0.6792, 0.9246], ["Al", 0.8028, 0.8103, 0.8487], ["N", 0.1491, 0.4675, 0.6447], ["Si", 0.6742, 0.3197, 0.5589], ["Si", 0.9334, 0.0754, 0.8318], ["N", 0.6734, 0.2367, 0.7242], ["N", 0.5301, 0.3335, 0.8723], ["O", 0.6657, 0.7623, 0.5276], ["Al", 0.7845, 0.9036, 0.9391], ["Si", 0.304, 0.7593, 0.5785], ["O", 0.2957, 0.6928, 0.9085], ["N", 0.6801, 0.0077, 0.961], ["O", 0.7738, 0.291, 0.4728], ["O", 0.1958, 0.07, 0.9738], ["O", 0.1346, 0.6378, 0.4426], ["Al", 0.6481, 0.7806, 0.6464], ["N", 0.7681, 0.4918, 0.7487], ["Si", 0.4216, 0.4126, 0.8407], ["Al", 0.2663, 0.2129, 0.7868], ["O", 0.5101, 0.7806, 0.6749], ["N", 0.1549, 0.2276, 0.7451], ["Al", 0.4275, 0.5935, 0.9133], ["Al", 0.6808, 0.4607, 0.891], ["O", 0.3228, 0.3212, 0.8194], ["Al", 0.1084, 0.3839, 0.5155], ["Al", 0.6435, 0.1332, 0.9275], ["Al", 0.1932, 0.5689, 0.8886], ["O", 0.0811, 0.7904, 0.9487], ["O", 0.9247, 0.9892, 0.9242], ["O", 0.3884, 0.4046, 0.4491], ["O", 0.0191, 0.4092, 0.7046], ["Al", 0.7206, 0.6441, 0.7692], ["O", 0.309, 0.5648, 0.71], ["O", 0.997, 0.8824, 0.7204], ["N", 0.2183, 0.2689, 0.4912], ["N", 0.6922, 0.8244, 0.8967], ["O", 0.0699, 0.5772, 0.7549], ["O", 0.0037, 0.0707, 0.7844], ["O", 0.3177, 0.6613, 0.7847], ["Al", 0.9385, 0.4704, 0.7482], ["O", 0.8555, 0.8134, 0.9771], ["O", 0.3726, 0.1659, 0.7402], ["N", 0.3135, 0.6368, 0.6098], ["O", 0.2693, 0.2234, 0.9098], ["O", 0.8896, 0.8852, 0.4466], ["O", 0.1098, 0.0934, 0.56], ["N", 0.5173, 0.8959, 0.4698], ["O", 0.2859, 0.8046, 0.6794], ["N", 0.3415, 0.8704, 0.9779], ["Al", 0.239, 0.8289, 0.933], ["Al", 0.0161, 0.8675, 0.8954], ["O", 0.3587, 0.3816, 0.6076], ["Al", 0.1754, 0.1116, 0.5086], ["N", 0.7687, 0.9987, 0.7314], ["O", 0.6686, 0.329, 0.8027], ["O", 0.1548, 0.8364, 0.7958], ["Al", 0.9429, 0.7178, 0.6404], ["O", 0.8647, 0.3694, 0.9862], ["O", 0.4626, 0.0367, 0.6775], ["O", 0.8063, 0.6722, 0.8184], ["Al", 0.4434, 0.7661, 0.7876], ["Al", 0.1546, 0.6558, 0.7955], ["Si", 0.2367, 0.1443, 0.7107], ["N", 0.6274, 0.9102, 0.6036], ["N", 0.0234, 0.1484, 0.8699], ["O", 0.3384, 0.4919, 0.8756], ["O", 0.6299, 0.1165, 0.4442], ["O", 0.9407, 0.3356, 0.7825], ["O", 0.5453, 0.6018, 0.4662], ["N", 0.2265, 0.2054, 0.6611], ["Al", 0.2587, 0.899, 0.8371], ["Al", 0.0174, 0.465, 0.6024], ["O", 0.5085, 0.552, 0.663], ["O", 0.5537, 0.6703, 0.7624], ["O", 0.272, 0.813, 0.4762], ["Al", 0.4297, 0.5436, 0.7547], ["Al", 0.7427, 0.5487, 0.587], ["Al", 0.9382, 0.189, 0.5758], ["Al", 0.5072, 0.4225, 0.6353], ["Al", 0.7105, 0.0342, 0.7844], ["Al", 0.6124, 0.2027, 0.8379], ["O", 0.0498, 0.8627, 0.6321], ["O", 0.9769, 0.2894, 0.5325], ["O", 0.5688, 0.5888, 0.8859], ["O", 0.9282, 0.9282, 0.8446], ["Al", 0.5827, 0.9165, 0.8621], ["N", 0.7129, 0.0969, 0.6508], ["Si", 0.586, 0.7963, 0.5682], ["Al", 0.4341, 0.1644, 0.5432], ["Al", 0.4274, 0.3041, 0.9199], ["O", 0.0135, 0.2136, 0.9537]]}, "definitions": "The barrier for holes is the channel's valence edge less the insulator's, and that for electrons is the insulator's conduction edge less the channel's. By our own rule, the glass's valence edge passes over one filled level for every 20 anions, which in oxides usually puts it 0.2 to 0.7 eV under the highest, and with nitrogen can put it further. Its conduction edge passes over up to as many empty levels that are spread over fewer than ten atoms.", "run_times": ["r²SCAN and HSE06 on the channel's crystal in our DFT code (8 atoms): 26 s on 16 vCPUs (Intel Xeon).", "melt, quench and vibrations of the glass with PET-MAD, 6 runs (127 atoms): 1,505 to 2,962 s each on 4 vCPUs (AMD EPYC, Intel Xeon).", "r²SCAN relaxation of the glass in our DFT code, 6 runs (127 atoms): 155 to 329 s each on 16 vCPUs (Intel Xeon).", "levels of the glass in our DFT code, once with HSE06 and twice with dielectric-dependent PBE0, 6 runs (127 atoms): 204 to 456 s each on 16 vCPUs (Intel Xeon).", "melt and quench of the insulator on the channel with PET-MAD, 10 runs (245 atoms): 683 to 1,136 s each on 16 vCPUs (AMD EPYC, Intel Xeon).", "r²SCAN relaxation of the stack in our DFT code, 10 runs (245 atoms): 133 to 313 s each on 16 vCPUs (Intel Xeon)."]}